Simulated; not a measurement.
{"formula": "W2RuIr5", "space_group": "Amm2", "property": "Mössbauer parameters", "of": {"nucleus": "193Ir"}, "method": {"name": "r²SCAN", "program": "dft", "known_error": "These runs use's own PAW data, which differ from the ground state's."}, "notes": ["Spin–orbit coupling is left out, which can move the gradients at and beside W and Ir. In our tests it moved some heavy elements' by next to nothing, and Bi's in Bi₂Se₃ by over half."], "values": {"sites": {"Ir1": {"isomer_shift_mm_per_s": 0.47, "quadrupole_splitting_mm_per_s": -1.05, "Vzz_1e21_V_per_m2": -6.79, "asymmetry": 0.16, "Vzz_axis": "along a"}, "Ir2": {"isomer_shift_mm_per_s": 0.59, "quadrupole_splitting_mm_per_s": -0.85, "Vzz_1e21_V_per_m2": -5.11, "asymmetry": 0.7, "Vzz_axis": "along a"}, "Ir3": {"isomer_shift_mm_per_s": 0.6, "quadrupole_splitting_mm_per_s": -1.27, "Vzz_1e21_V_per_m2": -8.04, "asymmetry": 0.35, "Vzz_axis": "along a"}}, "mean_isomer_shift_mm_per_s": 0.57}, "structure": {"cell": {"a": 4.384, "b": 5.488, "c": 9.545}, "sites": [["W", "2a", 0, 0, 0], ["W", "2b", 0.5, 0, 0.3353], ["Ru", "2a", 0, 0, 0.5006], ["Ir", "2b", 0.5, 0, 0.8332], ["Ir", "4d", 0, 0.2497, 0.7501], ["Ir", "4e", 0.5, 0.2486, 0.5832]], "relaxed_in": "r²SCAN", "starting_structure": "a calculated one from the Open Quantum Materials Database"}, "ground_state": {"method": "r²SCAN", "program": "dft", "energy_above_hull_meV_per_atom": 0, "magnetic_order": "none"}, "notes_on_the_results": {"notes": ["The parameters are for atoms at rest. Velocities are for the γ ray of 73 keV. The splitting has the sign of eQVzz, for the ground level's tabulated quadrupole moment Q of +751 mb (Stone, IAEA, INDC(NDS)-0833, 2021). A site's number counts its element's sites in the structure's order.", "By Löwdin's projections in the DFT code, Ir1's d orbitals hold 7.86 electrons, and dxy + dx²−y² − (dxz + dyz)/2 − dz² is +0.02, with z along the axis of Vzz; Ir2's d orbitals hold 7.86 electrons, and dxy + dx²−y² − (dxz + dyz)/2 − dz² is +0.02, with z along the axis of Vzz; Ir3's d orbitals hold 7.85 electrons, and dxy + dx²−y² − (dxz + dyz)/2 − dz² is +0.01, with z along the axis of Vzz. These counts move charge from anions to cations, so they compare only between sites with like neighbours, and to about 0.03 electron. A positive imbalance makes Vzz more positive, but uneven p orbitals, which aren't counted, often outweigh it.", "The isomer shift is against Ir metal, from the density at the nucleus by a straight line that is fitted to the measured shifts of 7 sites. So few sites make the known error itself unsure, and five of them are complex ions, which we calculated in salts of our own choice."]}, "run_times": {"this_property": ["r²SCAN single point with electric field gradients (8 atoms, 3,510 k-points): 6.8 min on 4 vCPUs (Intel Xeon).", "r²SCAN single point with electric field gradients on a coarser k-mesh as a check (8 atoms, 1,728 k-points): 2.2 min on 4 vCPUs (Intel Xeon).", "r²SCAN single point (8 atoms, 768 k-points): 51 s on 4 vCPUs (AMD EPYC).", "Together these used 40 vCPU-minutes."]}}